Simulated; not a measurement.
{"formula": "Y3GaO6", "space_group": "Cmc2_1", "property": "Seebeck coefficient against doping and temperature", "of": {"carriers": "holes"}, "method": {"name": "Boltzmann equation at a constant relaxation time, on HSE06's bands with spin–orbit coupling, as our own script fitted them to its levels and r²SCAN's", "program": "The DFT code and BoltzTraP2 26.3.1", "known_error": "In our only tests with gaps over 1 eV in r²SCAN, on three oxides and TiCoSb, whose gaps reach 2.2 eV, it fell short of all 14 measured coefficients, typically by a third."}, "notes": ["BoltzTraP2 interpolated the bands from 140 k-points that symmetry leaves distinct, and misses further points near the edges by about 1 meV.", "Each mass is that of one parabolic band with as many holes and the same conductivity or Seebeck coefficient.", "While one sign of carrier conducts, the coefficient depends on how the relaxation time changes with energy, and not on its length. The second set of values has scattering in proportion to the density of states, which in doped crystals missed measurements by more, nearly always falling short, and sometimes had the wrong sign.", "The highest power factor is sought among the dopings of 10¹⁷ to 10²¹ per cm³ that give the coefficient the carriers' own sign, and leave the Fermi level within 0.5 eV of the gap.", "Doping only moves the Fermi level in the static crystal's bands, which is crude at 10²¹ per cm³. Phonon drag and polarons are left out, and whether the crystal can be so doped or so heated isn't calculated.", "The remaining notes are on the crystal's structure and ground state.", "The gap in r²SCAN is typically 20 to 30% too narrow, by our tests."], "caution": "Some of these results are doubtful; see the notes after them.", "structure": {"cell": {"a": 8.845, "b": 11.095, "c": 5.403}, "sites": [["Y", "4a", 0, 0.1023, 0], ["Y", "8b", 0.1933, 0.3946, 0.0467], ["Ga", "4a", 0, 0.3068, 0.5786], ["O", "4a", 0, 0.2849, 0.2421], ["O", "4a", 0, 0.4601, 0.7219], ["O", "8b", 0.1575, 0.2361, 0.7565], ["O", "8b", 0.1604, 0.0167, 0.2742]], "relaxed_in": "r²SCAN", "starting_structure": "a calculated one from the Materials Project"}, "values": {"net_doping_per_cm3": [1e+18, 1e+19, 1e+20, 1e+21], "seebeck_coefficient_microvolt_per_K": {"300 K": [666, 467, 270, 78], "600 K": [724, 525, 327, 132], "900 K": [767, 569, 371, 178]}, "seebeck_coefficient_with_scattering_by_density_of_states_microvolt_per_K": {"300 K": [648, 450, 257, 85], "600 K": [710, 512, 314, 112], "900 K": [739, 541, 342, 140]}, "seebeck_coefficient_by_axis_microvolt_per_K": {"a": {"300 K": [641, 443, 244, 54], "600 K": [774, 576, 382, 240], "900 K": [875, 677, 480, 298]}, "b": {"300 K": [648, 449, 249, 33], "600 K": [710, 512, 315, 141], "900 K": [807, 609, 413, 244]}, "c": {"300 K": [668, 470, 272, 82], "600 K": [722, 524, 325, 126], "900 K": [757, 558, 360, 163]}}, "conductivity_over_relaxation_time_1e18_per_ohm_m_s": {"300 K": [0.013, 0.13, 1.3, 11], "600 K": [0.011, 0.11, 1.1, 9.5], "900 K": [0.0085, 0.085, 0.84, 7.4]}, "conductivity_over_relaxation_time_by_axis_1e18_per_ohm_m_s": {"a": {"300 K": [0.0017, 0.017, 0.16, 1.0], "600 K": [0.0014, 0.014, 0.14, 1.3], "900 K": [0.0016, 0.016, 0.16, 1.7]}, "b": {"300 K": [0.0027, 0.027, 0.26, 1.7], "600 K": [0.0019, 0.019, 0.18, 1.4], "900 K": [0.0015, 0.015, 0.15, 1.4]}, "c": {"300 K": [0.035, 0.35, 3.5, 31], "600 K": [0.03, 0.3, 2.9, 26], "900 K": [0.022, 0.22, 2.2, 19]}}, "fermi_level_below_the_valence_band_top_eV": {"300 K": [-0.14, -0.08, -0.02, 0.08], "600 K": [-0.33, -0.21, -0.09, 0.06], "900 K": [-0.55, -0.37, -0.19, 0.01]}, "conductivity_mass_in_electron_masses": {"300 K": [2.1, 2.1, 2.2, 2.5], "600 K": [2.6, 2.6, 2.6, 3.0], "900 K": [3.3, 3.3, 3.4, 3.8]}, "seebeck_mass_in_electron_masses": {"300 K": [3.8, 3.8, 3.7, 2.7], "600 K": [3.0, 3.0, 2.9, 2.6], "900 K": [2.8, 2.8, 2.8, 2.6]}, "highest_power_factor_over_relaxation_time_1e10_W_per_m_K2_s": {"300 K": 12, "600 K": 18, "900 K": 23}, "doping_at_that_power_factor_per_cm3": {"300 K": 3e+20, "600 K": 5e+20, "900 K": 9e+20}, "seebeck_coefficient_at_that_power_factor_microvolt_per_K": {"300 K": 175, "600 K": 183, "900 K": 184}, "gap_of_these_bands_eV": 5.45}, "ground_state": {"method": "r²SCAN", "program": "dft", "energy_above_hull_meV_per_atom": 1, "magnetic_order": "none"}, "notes_on_the_results": {"notes": ["The bands are r²SCAN's, corrected by a fit to HSE06's own levels at 38 k-points. Near the edges the fit misses a point that is left out of it by about 2 meV, on average.", "The bands have a gap of 5.45 eV, against a gap of 4.43 eV in r²SCAN with spin–orbit coupling.", "Within 0.3 eV of their top, the valence bands have maxima at the zone-boundary point k = (0, 1, 0) (one valley), at the zone-boundary point k = (0, 1, 0) (one valley, shared by 2 bands, 0.20 eV lower), at a point near k = (0, 0.73, 0.39) (one valley, with one spin, 0.24 eV lower) and at the zone-boundary point k = (0, 1, 0.5) (one valley, shared by 3 bands of one spin, 0.25 eV lower). Here k is in the reciprocal axes of the conventional cell. Valleys with a barrier of under 15 meV between them count as one. Where the coupling parts the spins, a valley that is named for a point may lie beside it.", "The values without an axis are for grains of all orientations side by side. It can conduct under 5% as well along a as it does at best, so the coefficient there is of little use."]}, "run_times": {"this_property": ["r²SCAN+SOC single point with band energies, 6 runs (20 atoms, 48 k-points): from 44 s (bands at 21 k-points) to 82 s (bands at 8 k-points) on 16 vCPUs (AMD EPYC), summing to 7.0 min.", "Gaussian-process model of a hybrid's correction to the bands, 3 runs: 2 s each on 4 vCPUs (AMD EPYC), summing to 6 s.", "HSE06+SOC single point with band energies, 4 runs (20 atoms, 3×3×3 k-mesh, light settings): from 4.0 min (bands at 6 k-points) to 14 min (bands at 9 k-points) on 32 vCPUs, summing to 34 min.", "BoltzTraP2, band interpolation and Boltzmann transport (20 atoms, 28 bands, 140 irreducible k-points): 7 s on 4 vCPUs (AMD EPYC).", "BoltzTraP2, band interpolation and search for valleys (20 atoms, 28 bands, 140 irreducible k-points): 3 s on 4 vCPUs (AMD EPYC).", "Together these used 20 vCPU-hours."]}}